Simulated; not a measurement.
{"formula": "TlHP2O7", "space_group": "P2_1/c", "property": "elastic stiffness", "method": {"name": "r²SCAN, from the stresses under strains of about 1% with the atoms relaxed, at 0 K", "program": "dft", "known_error": "In our tests of r²SCAN on semiconductors and insulators without moments, the bulk modulus was typically 6% from the measured one (167 crystals), and the shear modulus 4%, mostly too high (57)."}, "notes": ["The constants are the independent ones, in Voigt's notation, with x along a and y in the plane of a and b.", "The first three moduli are a polycrystal's, as Hill's means of Reuss's and Voigt's bounds, and they give the sound speeds and the Debye temperature. The hydrostatic bulk modulus is a single crystal's, in the limit of zero pressure. The minimum conductivity is Cahill's estimate of what vibrations alone would carry in the same solid fully disordered, at high temperature, and isn't the crystal's.", "An elastically stable crystal can still have unstable vibrations.", "The values leave out spin–orbit coupling.", "The remaining notes are on the crystal's structure and ground state.", "The gap in r²SCAN is typically 20 to 30% too narrow, by our tests."], "structure": {"cell": {"a": 7.278, "b": 9.026, "c": 9.928, "beta": 119.35}, "sites": [["Tl", "4e", 0.0246, 0.2074, -0.0011], ["H", "4e", 0.444, 0.5558, 0.7892], ["P", "4e", 0.0606, 0.0067, 0.7358], ["P", "4e", 0.442, 0.6415, 0.2675], ["O", "4e", -0.0031, 0.5067, 0.3631], ["O", "4e", 0.0606, 0.1709, 0.7036], ["O", "4e", 0.0708, 0.0855, 0.4049], ["O", "4e", 0.2992, 0.5528, 0.3208], ["O", "4e", 0.3221, 0.7235, 0.6735], ["O", "4e", 0.3641, 0.1808, 0.0845], ["O", "4e", 0.4833, 0.5368, 0.1609]], "relaxed_in": "r²SCAN", "starting_structure": "a measured one from the Crystallography Open Database"}, "values": {"bulk_modulus_GPa": 55.9, "shear_modulus_GPa": 23.8, "young_modulus_GPa": 62.4, "poisson_ratio": 0.31, "elastically_stable": true, "elastic_constants_GPa": {"C11": 65.0, "C12": 41.0, "C13": 41.3, "C22": 114, "C23": 53.0, "C33": 78.1, "C44": 24.8, "C55": 37.9, "C66": 24.2, "C15": 12.1, "C25": -5.0, "C35": 2.3, "C46": -2.8}, "density_g_per_cm3": 4.43, "hydrostatic_bulk_modulus_GPa": 53.1, "bulk_modulus_bounds_GPa": [53.1, 58.7], "shear_modulus_bounds_GPa": [22.0, 25.5], "universal_anisotropy_index": 0.91, "bulk_over_shear_modulus": 2.35, "young_moduli_along_x_y_z_GPa": [37.2, 71.9, 43.6], "linear_compressibilities_along_x_y_z_per_TPa": [11.3, 1.92, 5.65], "longitudinal_sound_speed_km_per_s": 4.44, "transverse_sound_speed_km_per_s": 2.32, "mean_sound_speed_km_per_s": 2.59, "debye_temperature_K": 329, "minimum_lattice_thermal_conductivity_W_per_m_K": 0.92}, "ground_state": {"method": "r²SCAN", "program": "dft", "energy_above_hull_meV_per_atom": 0, "magnetic_order": "none"}, "run_times": {"this_property": ["r²SCAN relaxation in a fixed cell for the elastic constants, 9 runs (44 atoms, 36 k-points): from 35 s (7 steps) to 69 s (9 steps) on 16 vCPUs, summing to 7.4 min."]}}